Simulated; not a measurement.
{"formula": "AuAsO4", "space_group": "C2/c", "property": "point defect", "of": {"defect": "Au vacancy"}, "method": {"name": "HSE06 supercell at one k-point, with the atoms held where r²SCAN left them after a search in PBEsol, and corrected for its size", "program": "VASP 6.6.1, with our DFT code for the band gap and the permittivities, and pydefect 0.10.1 for the correction", "known_error": "This sort of defect wasn't checked systematically, but donors' levels deeper than 0.1 eV were 0.3 eV from measured ones on average, and anion vacancies' 0.5 eV."}, "notes": ["Charges from +1 to −3 were calculated, in a supercell of 48 atoms whose images lie 9.8 Å apart. There, at one mean-value k-point, away from Γ, VASP relaxed 35 defect structures with PBEsol, and then, with r²SCAN, the best at each charge that the defect held. A relaxation stops, often at its first step in the second functional, once it is predicted to gain under 4 meV more in the first or 8 meV in the second, and that gain is counted. One that runs out of steps may have up to 50 meV left. The size correction (after Kumagai and Oba) uses a static permittivity of 5.1 to 6.9 by axis.", "Only the nearest neighbours are listed, so longer bonds may be left out.", "The remaining notes are on the crystal's structure and ground state.", "In our tests on compounds of Rh, Ir, Pd, Pt or Au with oxygen or a halogen, the gap in r²SCAN was typically 30 to 50% narrower than HSE06's, which may itself be too wide."], "caution": "Some of these results are doubtful; see the notes after them.", "structure": {"cell": {"a": 8.031, "b": 5.879, "c": 7.849, "beta": 96.33}, "sites": [["Au", "4c", 0.25, 0.25, 0], ["As", "4e", 0, 0.0658, 0.25], ["O", "8f", 0.0212, 0.2291, 0.0743], ["O", "8f", 0.1808, 0.0861, 0.7826]], "relaxed_in": "r²SCAN", "starting_structure": "a calculated one from the Materials Project"}, "values": {"host_band_gap_eV": 3.72, "stable_charges": [1, -1, -2, -3], "further_charges_may_be_stable": true, "transition_levels": [{"charges": "+1/-1", "above_valence_band_eV": 1.98, "below_conduction_band_eV": 1.73}, {"charges": "-1/-2", "above_valence_band_eV": 3.22, "below_conduction_band_eV": 0.5}, {"charges": "-2/-3", "above_valence_band_eV": 3.6, "below_conduction_band_eV": 0.11}]}, "ground_state": {"method": "r²SCAN", "program": "our DFT code", "energy_above_hull_meV_per_atom": 0, "magnetic_order": "none"}, "notes_on_the_results": {"notes": ["VASP then ran HSE06 on six of the defect's structures and on the perfect cell, with the atoms held. Those are the states that were stable in r²SCAN or might become so, and the hybrid hasn't tested any other charge. The valence-band top is the perfect cell's highest level, moved by r²SCAN's step from its k-point to the true top, and the gap of 3.7 eV is HSE06's by our DFT code. These values leave out spin–orbit coupling, which widens the ground state's gap by 0.02 eV.", "A hybrid can put a charge's structures and spins in another order than r²SCAN does, and tends to favour bonds between anions. So any other one that r²SCAN had relaxed was to be repeated too, if by r²SCAN's differences of energy it would come within 0.2 eV of being stable in HSE06, or within 0.8 eV where it has more such bonds than r²SCAN's choice. That added one run, at a charge of 0. For the charge of 0, a state with one more such bond lies 0.64 eV below the first one that HSE06 ran, and takes its place. r²SCAN had put it 0.09 eV above its own choice.", "As the Fermi level rises through the gap, the defect's charge goes from +1 to −1, then −2, then −3. (+1/−1) lies 1.98 eV above the valence-band top and 1.73 eV below the conduction-band bottom. It takes more than one electron at once, but there the charge 0 lies 0.03 eV higher, so near that a negative U isn't shown. (−1/−2) lies 3.22 eV above the valence-band top and 0.50 eV below the conduction-band bottom. (−2/−3) lies 3.60 eV above the valence-band top and 0.11 eV below the conduction-band bottom.", "Counting from the valence-band top, the study from r²SCAN's energies, in the same gap, has (+1/−1) at 1.80 eV; (−1/−2) at 3.08 eV; (−2/−3) at 3.53 eV.", "At a charge of −3, its 4 nearest O (at first 1.99 Å away) move by up to 0.3 Å outwards. At a charge of −2, with one unpaired electron and 67% of the atoms' spin on one O, its 4 nearest O (at first 1.99 Å away) move by up to 0.3 Å outwards and 0.2 Å inwards. At a charge of −1, its 4 nearest O (at first 1.99 Å away) move by up to 0.1 Å outwards and 0.6 Å inwards, and two O have formed a bond of 1.51 Å. At a charge of +1, one O atom nearby moves 2.3 Å, into the empty site, and then has 2 O at 1.46 Å, while one other O atom moves 2.1 Å towards the site.", "At a charge of −2, HSE06 leaves a force of 2.2 eV/Å, net of any in the perfect cell, on an atom, so that state might gain up to some tenths of an eV by relaxing.", "At a charge of +1 at least one starting structure didn't settle, or rearranged the whole cell, and is left out. At a charge of −1 or above, the vacancy's holes can bond the anions around it in many ways. So further starting structures brought those anions together, or moved one towards the empty site. The most promising new structures, if any, were also relaxed in r²SCAN, and count where it finds them clearly lower. A still lower one isn't ruled out. That near the conduction-band bottom, and at so high a charge, (−2/−3) may not lie in the gap at all, given the error of the correction for the cell's size.", "In the study in r²SCAN, the last electron at a charge of −2 and −3 is bound hardly more deeply, if at all, than one that traps itself in the perfect crystal, which gains 0.61 eV with its self-interaction avoided. So it may belong or pass to the host, and those charges may not be stable. HSE06 often makes so wide a gap too narrow, by a few tenths of an eV or, in the widest, by over 2 eV, so levels may lie further from one edge or both than is given, and one just inside the true gap may be missed."]}, "run_times": {"this_property": ["Our DFT code, r²SCAN single point (12 atoms, 48 k-points): 9 s on 4 vCPUs (AMD EPYC).", "Our DFT code, HSE06 single point with band energies (12 atoms, 48 k-points, bands at 3 k-points): 54 s on 16 vCPUs (AMD EPYC).", "Our DFT code, r²SCAN single point with band energies (12 atoms, 108 k-points, bands at 4 k-points): 12 s on 4 vCPUs (AMD EPYC).", "Our DFT code, r²SCAN DFPT Γ-point phonons, permittivity and Born charges with their ground state (12 atoms, 96 k-points, further k-points of its own for the field's response): 31 s on 16 vCPUs (AMD EPYC).", "pydefect, finite-size charge corrections, 47 runs: 2 to 4 s each on 4 vCPUs, summing to 1.8 min.", "Its runs, timed or not, include those on the perfect crystal, and the semilocal search for the defect's structures."]}}